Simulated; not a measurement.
{"formula": "TiNi9As2", "space_group": "P4/mmm", "property": "orbital make-up of the electronic states", "method": {"name": "r²SCAN, with Löwdin's projections of the states", "program": "our DFT code", "known_error": "In our tests on 61 crystals, our DFT code and VASP agreed within 0.05 eV on a centre and 1 point on a share nine times in ten, but another choice of orbitals often changes a share by 10 to 60% of itself, and typically moves a centre by 0.1 eV, or by 0.3 for an early metal's d and 0.7 for a metal's p."}, "notes": ["Our DFT code projects the states on free atoms' orbitals, made orthogonal by Löwdin's method, and our own script averages over energy, so counts and shares are approximate.", "A shell's centre is the mean energy of the middle 80% of its filled states, over all its element's atoms, and its marks are the means around their 10% and 90% points. Its count includes its share of the bonds, so a formally empty shell has one too.", "Energies are from the Fermi level, and states are counted down to −12 eV, or −17 for Ti 3d, As 4s and As 4p. A shell may have gaps between its marks, so its centre is a mean and needn't be a level. Weight in a distant band can pull a mark far out, and the centre too.", "Densities of states are of both spins, and are converged to about 5%, except beside narrow peaks and in dips. Those at the Fermi level are averaged over about 0.1 eV, so beside a steep edge they take in its tail.", "The rest of the states lies in shells that aren't named, such as most elements' outer s, or in no orbital, as between the atoms. Most metals' empty p shells aren't projected on, so their neighbours' counts and shares take in part of that weight."], "caution": "The crystal's structure or ground state is in some doubt; see the notes after the results.", "values": {"filled_shells": {"Ti 3d": {"electrons_per_atom": 2.9, "centre_eV": -3.0, "lower_mark_eV": -4.7, "upper_mark_eV": -1.3}, "Ni 3d": {"electrons_per_atom": 8.9, "centre_eV": -2.23, "lower_mark_eV": -4.1, "upper_mark_eV": -0.8}, "As 4s": {"electrons_per_atom": 1.7, "centre_eV": -12.83, "lower_mark_eV": -14.2, "upper_mark_eV": -5.7}, "As 4p": {"electrons_per_atom": 3.7, "centre_eV": -5.87, "lower_mark_eV": -7.9, "upper_mark_eV": -2.5}}, "states_at_the_fermi_level_per_eV_per_atom": 0.6, "mean_states_per_eV_per_atom_in_ranges_from_the_fermi_level": {"−1.5 to 0 eV": 1.45, "−0.3 to 0 eV": 0.56, "0 to 0.3 eV": 0.81, "0 to 1.5 eV": 0.67}, "shares_at_the_fermi_level_percent": {"Ni 3d": 75, "As 4p": 15, "Ti 3d": 5, "As 4s": 1, "the rest": 4}, "states_at_the_fermi_level_per_eV_per_atom_of_its_element": {"Ti 3d": 0.37, "Ni 3d": 0.6, "As 4s": 0.031, "As 4p": 0.52}}, "structure": {"cell": {"a": 3.554, "c": 10.707}, "sites": [["Ti", "1a", 0, 0, 0], ["Ni", "1c", 0.5, 0.5, 0], ["Ni", "2e", 0, 0.5, 0.5], ["Ni", "2h", 0.5, 0.5, 0.3354], ["Ni", "4i", 0, 0.5, 0.1673], ["As", "2g", 0, 0, 0.333]], "relaxed_in": "r²SCAN", "starting_structure": "a calculated one from the Alexandria database"}, "ground_state": {"method": "r²SCAN", "program": "our DFT code", "energy_above_hull_meV_per_atom": 52, "magnetic_order": "ferromagnetic", "kind_of_order_is_decided_in_this_method": false}, "notes_on_the_results": {"notes": ["Within 1.5 eV of the Fermi level the density of states, per eV and atom and averaged over about 0.1 eV, is highest (3.28) at −1.45 eV. It stays above half of that from −2.03 to −1.02 eV, which reaches beyond those 1.5 eV. Within 1.5 eV of the Fermi level it is lowest (0.48) at +0.70 eV.", "The remaining notes are on the crystal's structure and ground state.", "The magnetic order is undecided, since the lowest states are too close to rank with confidence. DFT often gives a metal weak moments that the real one lacks, so this one's may not be real."]}, "run_times": {"this_property": ["Our DFT code, r²SCAN single point with density of states (12 atoms, 400 k-points, 2,166-point k-mesh for the density of states, spin-polarised): 1.9 min on 16 vCPUs (Intel Xeon)."]}}